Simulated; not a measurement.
{"material": "amorphous Sb₃₀Te₇₀", "nominal_atomic_percent": {"Sb": 30.0, "Te": 70.0}, "how_its_cells_were_made": "A learned potential (a NEP) cooled 6 melts of about 100 atoms (starting temperature 1200 K) at 0.7 to 6.3 K/ps, under 0.3 GPa, and another, PET-MAD, annealed them. VASP, in r²SCAN+rVV10 without spin, then relaxed each glass's atoms and volume at 0 K. The melts were cooled under a load, which was chosen to bring six trial glasses near their measured densities. So fast a quench leaves more disorder than a real glass has, and the composition may really crystallise or unmix.", "cell": "Number 1 of 6. One cell's values scatter about the glass's.", "atoms_in_the_cell": {"Sb": 30, "Te": 70}, "structure": {"method": "A learned potential's quench, last relaxed in r²SCAN+rVV10 by our DFT code.", "cubic_cell_side_angstrom": 15.227, "positions_angstrom": {"Sb": [[14.63, 3.16, 15.01], [3.31, 9.67, 4.07], [3.64, 3.74, 9.34], [6.71, 6.98, 2.36], [0.19, 3.6, 6.76], [13.96, 7.25, 13.17], [10.94, 4.44, 13.05], [12.52, 3.39, 3.39], [14.49, 12.28, 3.51], [14.0, 8.43, 1.99], [15.07, 11.4, 14.36], [10.7, 14.9, 11.37], [6.57, 5.21, 12.28], [8.45, 11.52, 10.25], [6.58, 1.28, 11.02], [0.44, 8.06, 8.76], [8.77, 1.61, 1.07], [3.29, 3.6, 2.99], [0.49, 15.19, 0.57], [2.61, 5.64, 15.13], [5.77, 13.08, 3.89], [3.88, 13.21, 14.17], [4.05, 11.3, 7.81], [4.51, 1.62, 6.03], [11.64, 14.03, 0.37], [13.34, 0.14, 7.93], [12.16, 10.85, 11.84], [12.34, 5.65, 8.69], [10.24, 8.69, 5.14], [1.48, 14.12, 11.14]], "Te": [[4.63, 10.25, 10.5], [9.49, 14.45, 2.49], [4.01, 3.15, 0.31], [2.25, 11.47, 12.62], [11.79, 9.0, 14.03], [12.61, 11.81, 5.71], [12.91, 11.09, 1.47], [2.4, 0.1, 7.51], [6.92, 11.67, 7.08], [9.38, 4.65, 5.77], [7.12, 9.07, 10.47], [5.12, 10.77, 0.71], [9.96, 7.63, 2.56], [0.64, 1.43, 9.63], [7.61, 8.42, 6.25], [0.77, 8.49, 15.17], [1.53, 12.54, 1.19], [3.6, 8.69, 6.7], [11.0, 1.4, 14.56], [7.41, 12.76, 1.07], [0.02, 1.4, 4.91], [12.64, 5.18, 0.07], [7.15, 15.11, 13.48], [11.08, 14.31, 6.41], [9.97, 11.36, 4.27], [13.32, 14.99, 2.46], [6.44, 9.47, 3.88], [14.07, 14.18, 13.69], [10.65, 9.86, 9.61], [3.11, 12.44, 4.79], [9.15, 10.43, 1.47], [0.21, 9.49, 4.23], [11.54, 6.64, 11.27], [9.46, 6.2, 8.13], [6.57, 14.39, 6.31], [2.55, 0.77, 3.44], [11.83, 2.24, 9.72], [4.62, 6.38, 9.48], [7.08, 9.06, 15.06], [12.79, 6.11, 4.32], [9.78, 1.41, 7.6], [13.07, 8.19, 7.69], [6.05, 2.82, 8.15], [4.59, 3.22, 12.07], [9.84, 12.37, 12.79], [5.91, 12.95, 12.11], [8.5, 3.39, 11.11], [0.56, 4.53, 1.96], [9.74, 3.75, 2.7], [6.62, 5.53, 4.98], [6.99, 4.55, 15.07], [5.13, 15.19, 2.14], [0.8, 11.53, 8.89], [12.86, 13.55, 10.09], [0.24, 5.35, 9.49], [9.16, 6.27, 14.32], [0.22, 5.93, 5.15], [4.43, 7.4, 13.59], [8.59, 14.74, 9.4], [12.04, 3.09, 6.19], [3.78, 6.77, 2.3], [0.72, 4.37, 12.83], [2.97, 4.2, 6.32], [15.14, 13.1, 6.84], [2.56, 0.43, 13.32], [2.72, 7.0, 11.4], [6.19, 3.01, 3.73], [3.98, 14.36, 9.68], [14.84, 9.27, 11.26], [14.02, 2.3, 11.73]]}}, "density": {"method": "The volume that VASP's r²SCAN+rVV10 gave after the learned potential's quench.", "known_error": "It was about 4% under the measured density in 32 chalcogenide glasses and films.", "g_per_cm3": 5.92}, "thermal_conductivity": {"method": "Calculated by the harmonic theory of Allen and Feldman, in r²SCAN+rVV10 without spin, by our plane-wave PAW DFT code. That relaxed the cell's atoms again at its volume, to 0.003 eV/Å, and found its force constants by perturbation theory, at 300 eV and Γ. They were interpolated to 4×4×4 wavevectors. The long-ranged forces of the Born charges are left out in this cell, where the filled and empty levels at that k-point, which may be a defect's, lie within 0.5 eV, and the levels there are smeared by 0.05 eV. A mode's diffusivity sums its couplings to the others by the heat flux, and we gave that sum's delta function a Gaussian's standard deviation of 0.26 meV, which is four spacings of the lower half of the modes. The modes have Bose–Einstein statistics, and the structure is frozen at every temperature. Anharmonicity, the long free paths of sound waves, any electrons' heat and a film's interfaces are left out.", "known_error": "It usually reads low, and it failed its check on changes. For about 35 chalcogenide glasses and films at room temperature, it gave a median of about 0.75 of the measured value, and 0.6 to 1.15 for eight in ten. Most bulk selenides read about 0.7, as did Ge₂Sb₂Te₅, the best-measured film, while one laboratory's films and two Te-rich glasses mostly read high. It followed the changes among bulk Ge–Ga–Se glasses, but among like tellurides it did worse than assuming none. Other temperatures are unchecked, and many such glasses soften or crystallise below 600 K.", "at_300_k_w_per_m_k": 0.167, "along_x_y_and_z_at_300_k_w_per_m_k": [0.173, 0.165, 0.164], "by_temperature_w_per_m_k": {"100 K": 0.157, "150 K": 0.163, "200 K": 0.166, "250 K": 0.167, "300 K": 0.167, "400 K": 0.168, "500 K": 0.168, "600 K": 0.168}}, "notes_on_the_results": {"remarks": ["5 of the 6 melts showed Bragg peaks at first, and ended amorphous only when cooled again, faster."]}, "run_times": ["r²SCAN+rVV10 relaxation, perturbation theory and Allen–Feldman sums in our DFT code (100 atoms): 3,092 s on 16 vCPUs (AMD EPYC)."]}